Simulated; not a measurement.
{"formula": "Ca4AgAuN2", "space_group": "Amm2", "property": "electric field gradients and quadrupole couplings", "method": {"name": "r²SCAN", "program": "dft", "known_error": "These runs use's own PAW data, which differ from the ground state's."}, "notes": ["The gradients are for atoms at rest. Vzz is the tensor's principal value of largest size. A coupling is the size of eQVzz/h, for the isotope's tabulated quadrupole moment Q (Stone, IAEA, INDC(NDS)-0833, 2021). A site's number counts its element's sites in the structure's order.", "Spin–orbit coupling is left out, which can move the gradients at and beside Au. In our tests it moved some heavy elements' by next to nothing, and Bi's in Bi₂Se₃ by over half."], "caution": "The crystal's structure or ground state is in some doubt; see the notes after the results.", "structure": {"cell": {"a": 4.917, "b": 3.543, "c": 18.259}, "sites": [["Ca", "2a", 0, 0, 0], ["Ca", "2a", 0, 0, 0.1775], ["Ca", "2b", 0.5, 0, 0.3891], ["Ca", "2b", 0.5, 0, 0.5669], ["Ag", "2a", 0, 0, 0.8223], ["Au", "2b", 0.5, 0, 0.7447], ["N", "2a", 0, 0, 0.5897], ["N", "2b", 0.5, 0, 0.9764]], "relaxed_in": "r²SCAN", "starting_structure": "a calculated one from the Open Quantum Materials Database"}, "values": {"sites": {"Ca1": {"Vzz_1e21_V_per_m2": -3.89, "asymmetry": 0.1, "isotope": "43Ca", "quadrupole_coupling_size_MHz": 3.84, "highest_NQR_line_MHz": 0.821}, "Ca2": {"Vzz_1e21_V_per_m2": 5.16, "asymmetry": 0.45, "isotope": "43Ca", "quadrupole_coupling_size_MHz": 5.09, "highest_NQR_line_MHz": 1.07}, "Ca3": {"Vzz_1e21_V_per_m2": 4.97, "asymmetry": 0.41, "isotope": "43Ca", "quadrupole_coupling_size_MHz": 4.9, "highest_NQR_line_MHz": 1.03}, "Ca4": {"Vzz_1e21_V_per_m2": -4.12, "asymmetry": 0.19, "isotope": "43Ca", "quadrupole_coupling_size_MHz": 4.06, "highest_NQR_line_MHz": 0.867}, "Ag": {"Vzz_1e21_V_per_m2": 5.34, "asymmetry": 0.27}, "Au": {"Vzz_1e21_V_per_m2": -14.4, "asymmetry": 0.55, "Vzz_axis": "along a", "isotope": "197Au", "quadrupole_coupling_size_MHz": 190, "highest_NQR_line_MHz": 99.7}, "N1": {"Vzz_1e21_V_per_m2": -1.29, "asymmetry": 0.56, "isotope": "14N", "quadrupole_coupling_size_MHz": 0.636, "highest_NQR_line_MHz": 0.566}, "N2": {"Vzz_1e21_V_per_m2": -1.49, "asymmetry": 0.46, "isotope": "14N", "quadrupole_coupling_size_MHz": 0.734, "highest_NQR_line_MHz": 0.635}}}, "ground_state": {"method": "r²SCAN", "program": "dft", "energy_above_hull_meV_per_atom": 0, "magnetic_order": "none"}, "notes_on_the_results": {"notes": ["By Löwdin's projections in the DFT code, Au's d orbitals hold 9.78 electrons, and dxy + dx²−y² − (dxz + dyz)/2 − dz² is +0.01, with z along the axis of Vzz. These counts move charge from anions to cations, so they compare only between sites with like neighbours, and to about 0.03 electron. A positive imbalance makes Vzz more positive, but uneven p orbitals, which aren't counted, often outweigh it.", "The gradient at Au is less sure than the known error says. Those of linear gold(I) were 11 to 38% too small, and those of square-planar gold(III) up to 1.9 mm/s off, most of all where the measured one is near zero.", "At Ca1, Ca2, Ca3, Ca4, Ag, N1 and N2, a coarser mesh of k-points may change the gradient by up to a quarter, or by 0.04 × 10²¹ V/m² where it is small.", "The remaining notes are on the crystal's structure and ground state.", "The ground state's bands, in r²SCAN, touch or overlap only slightly, and that functional can close a real gap."]}, "run_times": {"this_property": ["r²SCAN single point with electric field gradients (8 atoms, 2,688 k-points): 2.1 min on 4 vCPUs (Intel Xeon).", "r²SCAN single point with electric field gradients on a coarser k-mesh as a check (8 atoms, 1,188 k-points): 2.3 min on 4 vCPUs (Intel Xeon).", "r²SCAN single point (8 atoms, 560 k-points): 34 s on 4 vCPUs (AMD EPYC).", "Together these used 20 vCPU-minutes."]}}